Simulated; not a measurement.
{"formula": "ZnMnSiO4", "space_group": "Cmcm", "property": "infrared spectrum", "method": {"name": "r²SCAN+U (U = 1.7 eV on Mn), from the harmonic vibrations at Γ and the Born charges, with those charges from Berry phases, and with the electronic permittivity in HSE06", "program": "dft", "known_error": "In our tests of r²SCAN on 200 measured infrared and Raman lines of 41 crystals, half of the frequencies were within 1.6% and nine in ten within 7%, soft ones worst, but no intensity was compared with a measurement; none of those tests was on a magnet."}, "notes": ["In our tests HSE06's electronic permittivity was 5% below the measured one in MnO, and 7 to 25% below PBEsol+U's in four oxides.", "By symmetry, the optical modes are 6Ag + 5B1g + 2B2g + 5B3g, seen in Raman spectra alone; 6B1u + 7B2u + 5B3u, seen in infrared spectra alone; and 3Au, seen in neither.", "Only a few kinds of bond are examined in naming a mode's motion, so it may also stretch others.", "The lines are at their harmonic, transverse frequencies. Stability away from Γ wasn't calculated. Intensities are areas, averaged over directions and for a mole of the formula as it's written. A relative one has the largest as 100, and is null where symmetry forbids the line. Brackets give the direction of the field that is absorbed. Only the main shares of the kinetic energy are given.", "The remaining notes are on the crystal's structure and ground state.", "In our tests on oxides of divalent Mn or Ni, the gap in r²SCAN with a U was mostly too narrow, by up to 1.8 eV.", "r²SCAN+U can choose the wrong magnetic order, or give one to a crystal that really has none."], "caution": "Some of these results are doubtful; see the notes after them.", "structure": {"cell": {"a": 5.738, "b": 8.728, "c": 6.126}, "sites": [["Zn", "4c", 0, 0.3364, 0.25], ["Mn", "4a", 0, 0, 0], ["Si", "4c", 0, 0.6446, 0.25], ["O", "8f", 0, 0.2467, 0.5349], ["O", "8g", 0.2237, 0.5247, 0.25]], "relaxed_in": "r²SCAN+U (U = 1.7 eV on Mn)", "starting_structure": "a calculated one from the Alexandria database"}, "values": {"infrared_active_lines": 18, "strongest_line_cm-1": 914, "its_intensity_km_per_mol": 911, "total_intensity_km_per_mol": 4471, "highest_polar_longitudinal_frequency_cm-1": 1020, "lines": [{"frequency_cm-1": 80, "symmetry": "B3g", "relative_intensity": null, "raman_active": true, "kinetic_energy": "Zn 63%, O 24%"}, {"frequency_cm-1": 93, "symmetry": "B1g", "relative_intensity": null, "raman_active": true, "kinetic_energy": "Zn 95%"}, {"frequency_cm-1": 115, "symmetry": "B3u (∥ a)", "relative_intensity": 18, "raman_active": false, "kinetic_energy": "Zn 59%, O 31%"}, {"frequency_cm-1": 135, "symmetry": "B1u (∥ c)", "relative_intensity": 0, "raman_active": false, "kinetic_energy": "Mn 62%, Zn 27%"}, {"frequency_cm-1": 147, "symmetry": "Au", "relative_intensity": null, "raman_active": false, "kinetic_energy": "Mn 94%"}, {"frequency_cm-1": 156, "symmetry": "Ag", "relative_intensity": null, "raman_active": true, "kinetic_energy": "Zn 84%"}, {"frequency_cm-1": 177, "symmetry": "B1u (∥ c)", "relative_intensity": 2, "raman_active": false, "kinetic_energy": "Mn 91%"}, {"frequency_cm-1": 192, "symmetry": "Au", "relative_intensity": null, "raman_active": false, "kinetic_energy": "O 95%", "motion": "turns SiO₄ groups"}, {"frequency_cm-1": 204, "symmetry": "B3u (∥ a)", "relative_intensity": 22, "raman_active": false, "kinetic_energy": "Mn 60%, O 31%"}, {"frequency_cm-1": 220, "symmetry": "B2u (∥ b)", "relative_intensity": 0, "raman_active": false, "kinetic_energy": "Mn 52%, Zn 45%"}, {"frequency_cm-1": 227, "symmetry": "B1g", "relative_intensity": null, "raman_active": true, "kinetic_energy": "O 60%, Si 39%", "motion": "shifts SiO₄ groups"}, {"frequency_cm-1": 239, "symmetry": "B2u (∥ b)", "relative_intensity": 1, "raman_active": false, "kinetic_energy": "Mn 94%"}, {"frequency_cm-1": 247, "symmetry": "B1g", "relative_intensity": null, "raman_active": true, "kinetic_energy": "O 96%", "motion": "turns SiO₄ groups"}, {"frequency_cm-1": 256, "symmetry": "B2g", "relative_intensity": null, "raman_active": true, "kinetic_energy": "O 100%", "motion": "turns SiO₄ groups"}, {"frequency_cm-1": 274, "symmetry": "B1u (∥ c)", "relative_intensity": 32, "raman_active": false, "kinetic_energy": "O 57%, Mn 19%, Zn 17%"}, {"frequency_cm-1": 279, "symmetry": "B2u (∥ b)", "relative_intensity": 49, "raman_active": false, "kinetic_energy": "O 41%, Mn 26%, Zn 19%"}, {"frequency_cm-1": 281, "symmetry": "B3u (∥ a)", "relative_intensity": 16, "raman_active": false, "kinetic_energy": "O 85%", "motion": "turns SiO₄ groups"}, {"frequency_cm-1": 308, "symmetry": "Ag", "relative_intensity": null, "raman_active": true, "kinetic_energy": "O 60%, Si 28%", "motion": "shifts SiO₄ groups"}, {"frequency_cm-1": 332, "symmetry": "B3g", "relative_intensity": null, "raman_active": true, "kinetic_energy": "O 63%, Si 27%", "motion": "shifts SiO₄ groups"}, {"frequency_cm-1": 374, "symmetry": "B2g", "relative_intensity": null, "raman_active": true, "kinetic_energy": "O 100%", "motion": "bends SiO₄ groups"}, {"frequency_cm-1": 387, "symmetry": "Au", "relative_intensity": null, "raman_active": false, "kinetic_energy": "O 99%", "motion": "bends SiO₄ groups"}, {"frequency_cm-1": 441, "symmetry": "Ag", "relative_intensity": null, "raman_active": true, "kinetic_energy": "O 97%", "motion": "bends SiO₄ groups"}, {"frequency_cm-1": 444, "symmetry": "B3u (∥ a)", "relative_intensity": 9, "raman_active": false, "kinetic_energy": "O 67%, Si 30%", "motion": "bends SiO₄ groups"}, {"frequency_cm-1": 459, "symmetry": "B1u (∥ c)", "relative_intensity": 0, "raman_active": false, "kinetic_energy": "O 55%, Si 24%, Zn 21%", "motion": "stretches Zn–O"}, {"frequency_cm-1": 477, "symmetry": "B3g", "relative_intensity": null, "raman_active": true, "kinetic_energy": "O 74%, Zn 25%", "motion": "turns SiO₄ groups"}, {"frequency_cm-1": 482, "symmetry": "B1g", "relative_intensity": null, "raman_active": true, "kinetic_energy": "O 81%, Si 19%", "motion": "bends SiO₄ groups"}, {"frequency_cm-1": 499, "symmetry": "B1u (∥ c)", "relative_intensity": 31, "raman_active": false, "kinetic_energy": "O 85%", "motion": "bends SiO₄ groups"}, {"frequency_cm-1": 513, "symmetry": "B2u (∥ b)", "relative_intensity": 4, "raman_active": false, "kinetic_energy": "O 89%", "motion": "bends SiO₄ groups"}, {"frequency_cm-1": 526, "symmetry": "B3g", "relative_intensity": null, "raman_active": true, "kinetic_energy": "O 85%", "motion": "bends SiO₄ groups"}, {"frequency_cm-1": 570, "symmetry": "B2u (∥ b)", "relative_intensity": 38, "raman_active": false, "kinetic_energy": "O 79%, Si 20%", "motion": "bends SiO₄ groups"}, {"frequency_cm-1": 598, "symmetry": "Ag", "relative_intensity": null, "raman_active": true, "kinetic_energy": "O 79%, Si 20%", "motion": "bends SiO₄ groups"}, {"frequency_cm-1": 800, "symmetry": "B1g", "relative_intensity": null, "raman_active": true, "kinetic_energy": "O 58%, Si 42%", "motion": "stretches Si–O antisymmetrically"}, {"frequency_cm-1": 812, "symmetry": "B3u (∥ a)", "relative_intensity": 91, "raman_active": false, "kinetic_energy": "O 56%, Si 44%", "motion": "stretches Si–O antisymmetrically"}, {"frequency_cm-1": 818, "symmetry": "B2u (∥ b)", "relative_intensity": 14, "raman_active": false, "kinetic_energy": "O 92%", "motion": "stretches Si–O"}, {"frequency_cm-1": 830, "symmetry": "Ag", "relative_intensity": null, "raman_active": true, "kinetic_energy": "O 94%", "motion": "stretches Si–O"}, {"frequency_cm-1": 913, "symmetry": "Ag", "relative_intensity": null, "raman_active": true, "kinetic_energy": "O 62%, Si 38%", "motion": "stretches Si–O antisymmetrically"}, {"frequency_cm-1": 914, "symmetry": "B1u (∥ c)", "relative_intensity": 100, "raman_active": false, "kinetic_energy": "O 59%, Si 41%", "motion": "stretches Si–O antisymmetrically"}, {"frequency_cm-1": 939, "symmetry": "B3g", "relative_intensity": null, "raman_active": true, "kinetic_energy": "O 55%, Si 45%", "motion": "stretches Si–O antisymmetrically"}, {"frequency_cm-1": 940, "symmetry": "B2u (∥ b)", "relative_intensity": 62, "raman_active": false, "kinetic_energy": "O 66%, Si 33%", "motion": "stretches Si–O antisymmetrically"}]}, "ground_state": {"method": "r²SCAN+U", "program": "dft", "energy_above_hull_meV_per_atom": 28, "magnetic_order": "antiferromagnetic"}, "notes_on_the_results": {"notes": ["The second strongest line, at 812 cm⁻¹, is 91% as strong as the strongest, so a small error could make them change places.", "The Born charges, as means over directions and each element's atoms, are 2.15 for Zn, 2.49 for Mn, 3.13 for Si and −1.94 for O. A line's dipole needn't follow from the mean Born charges, since their principal values run from −2.55 to −1.28 for O."]}, "run_times": {"this_property": ["r²SCAN+U finite-difference Γ-point phonons with their ground state (14 atoms, 90 k-points, spin-polarised): 99 s on 16 vCPUs (AMD EPYC).", "r²SCAN+U single point with Berry-phase polarisation, 17 runs (14 atoms, 180 k-points, spin-polarised): 7 to 40 s each on 16 vCPUs, summing to 4.9 min.", "HSE06 single point (14 atoms, 36 k-points, spin-polarised): 13 s on 16 vCPUs (AMD EPYC).", "HSE06 DFPT permittivity and Born charges with their ground state (14 atoms, 36 k-points, further k-points of its own for the field's response, spin-polarised): 4.1 min on 16 vCPUs (AMD EPYC).", "Together these used 2.9 vCPU-hours."]}}